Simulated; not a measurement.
{"formula": "Na3Ca3AlSb4", "space_group": "P6_3mc", "property": "orbital make-up of the electronic states", "method": {"name": "r²SCAN+rVV10, with Löwdin's projections of the states", "program": "our DFT code", "known_error": "In our tests on 61 crystals, our DFT code and VASP agreed within 0.05 eV on a centre and 1 point on a share nine times in ten, but another choice of orbitals often changes a share by 10 to 60% of itself, and typically moves a centre by 0.1 eV, or by 0.3 for an early metal's d and 0.7 for a metal's p."}, "notes": ["Our DFT code projects the states on free atoms' orbitals, made orthogonal by Löwdin's method, and our own script averages over energy, so counts and shares are approximate.", "A shell's centre is the mean energy of the middle 80% of its filled states, over all its element's atoms, and its marks are the means around their 10% and 90% points. Its count includes its share of the bonds, so a formally empty shell has one too.", "Energies are from the valence-band top, and states are counted down to −17 eV. A shell may have gaps between its marks, so its centre is a mean and needn't be a level. Weight in a distant band can pull a mark far out, and the centre too.", "The shares of the highest filled and the lowest empty state are means over any states that are degenerate with them. Those within 0.3 eV can differ, since a flatter band nearby can outweigh that state.", "The empty d shell of Ca is projected on for the shares, and not for the counts.", "The d shell of Ca is wide enough to take in part of the neighbours' states, so its weight in the filled states can be too high.", "These states are calculated without spin–orbit coupling, which would split Sb 5p.", "The remaining notes are on the crystal's structure and ground state.", "Without spin–orbit coupling, a narrow gap in r²SCAN+rVV10 of a compound of Sb, Te, Hg or Tl can be too wide as well as too narrow."], "caution": "Some of these results are doubtful; see the notes after them.", "values": {"filled_shells": {"Al 3p": {"electrons_per_atom": 2.2, "centre_eV": null, "lower_mark_eV": null, "upper_mark_eV": -1.8}, "Sb 5s": {"electrons_per_atom": 1.7, "centre_eV": -8.85, "lower_mark_eV": -9.8, "upper_mark_eV": -6.1}, "Sb 5p": {"electrons_per_atom": 4.6, "centre_eV": -1.81, "lower_mark_eV": -3.6, "upper_mark_eV": -0.8}}, "shares_within_0.3_eV_of_the_valence_band_top_percent": {"Sb 5p": 89, "Ca 3d": 7, "Sb 5s": 1, "Al 3p": 1, "the rest": 3}, "shares_within_0.3_eV_of_the_conduction_band_bottom_percent": {"Ca 3d": 36, "Sb 5p": 11, "Al 3p": 4, "Sb 5s": 2, "the rest": 47}, "shares_of_the_highest_filled_state_percent": {"Sb 5p": 94, "Ca 3d": 3, "the rest": 2}, "shares_of_the_lowest_empty_state_percent": {"Ca 3d": 33, "Sb 5p": 10, "Al 3p": 3, "Sb 5s": 2, "the rest": 52}}, "structure": {"cell": {"a": 9.974, "c": 7.578}, "sites": [["Na", "6c", 0.1409, 0.8591, 0], ["Ca", "6c", 0.4791, 0.5209, 0.3227], ["Al", "2b", "1/3", "2/3", 0.6973], ["Sb", "2b", "1/3", "2/3", 0.0556], ["Sb", "6c", 0.1874, 0.8126, 0.5913]], "relaxed_in": "r²SCAN+rVV10", "starting_structure": "a measured one from the Crystallography Open Database"}, "ground_state": {"method": "r²SCAN+rVV10", "program": "our DFT code", "energy_above_hull_meV_per_atom": 0, "magnetic_order": "none"}, "notes_on_the_results": {"notes": ["Part of Al 3p lies far down, among the s bands, which pull its lower mark down to −8.8 eV, and can pull its centre too, which comes out at −4.54 eV, so neither is given as a value.", "The rest of the states lies in shells that aren't named, such as most elements' outer s, or in no orbital, as between the atoms. At the conduction-band bottom it is so large that the named shells are a poor description. Most metals' empty p shells aren't projected on, so their neighbours' counts and shares take in part of that weight."]}, "run_times": {"this_property": ["Our DFT code, r²SCAN+rVV10 single point with density of states, 2 runs (22 atoms, 4×4×4 k-mesh, 392-point k-mesh for the density of states): 65 to 80 s each on 16 vCPUs (AMD EPYC).", "Of these, the runs added for the analysis of the shells (methods run: r²SCAN+rVV10) used 21 vCPU-minutes.", "Of these, the runs added for the analysis of the band edges (methods run: r²SCAN+rVV10) used 17 vCPU-minutes.", "A calculation may also rest on runs that weren't added for it."]}}